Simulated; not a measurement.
{"property": "core-level binding energies and their shifts (XPS)", "surface": "hydroxylated wurtzite ZnO(0001), with 5.6 bridging OH per nm²", "species": "SiMe3Cl (chlorotrimethylsilane), after a reaction on the surface. It is split into C3H9Si (bonded to the surface's O) and Cl (bonded to the surface's Zn). Within the adsorbate 1 Si–Cl bond opened. Within the slab 5 Zn–O and 1 O–H bonds opened and 1 O–H bond formed.", "structure_from": "r²SCAN+rVV10 in our DFT code relaxed it, after a search with a learned potential. That search was for the whole adsorbate and met this product on the way, so other products may lie lower, and the barrier to it wasn't calculated. In that functional it lies at -2.84 eV from the clean slab and the free adsorbate.", "series": ["Core levels of the products of the adsorption of trimethylsilyl compounds, Me3SiX, on hydroxylated wurtzite ZnO(0001), with 5.6 bridging OH per nm², changing the group X", "Core levels of the products of the adsorption of SiMe3Cl on hydroxylated (0001) faces of semiconductors, changing the compound", "Core levels of the products of the adsorption of SiMe3Cl on hydroxylated crystalline oxides, changing the oxide"], "slab": "The slab was cut from the bulk crystal, with 4 bilayers, of which the lowest 2 are held. It has one OH for every two top Zn, at places that were sought with the learned potential PET-MAD and ranked in r²SCAN+rVV10. Its back has H on half of the O, which fills its bands. Here its cell has 21 H, 54 O, 48 Zn, Si, 3 C and Cl in all, on 1.08 nm², which makes 0.92 of the added species per nm². The slab is undoped, so the field of the crystal's spontaneous polarisation isn't screened by carriers.", "definition": "A binding energy is the energy that takes one electron out of that atom's core shell, with the other electrons relaxed and the nuclei held, as in the main line of an X-ray photoelectron spectrum (XPS). It counts from the clean face's vacuum level, with the substrate's own lines held where they are on the clean face, as spectra are aligned in practice. A measured spectrum counts from the sample's Fermi level, and so lies several eV lower, so it's the distances between the lines here, the substrate's included, that compare with one. A shift is this line less the other, so that a positive one is a higher binding energy. Its initial-state part is the change in the depth of the shell's Kohn–Sham level without a hole, and its final-state part is the rest, which is negative where the hole is better screened. Satellites, multiplets and vibrations are left out.", "method": "Plane-wave PAW DFT in VASP 6.6.1, in r²SCAN, HSE06 and PBEsol, all on that one structure, with a cutoff of 450 eV, real-space projectors, Gaussian smearing of 0.05 eV, the Γ point, and the Coulomb kernel cut off across the vacuum. The PAW files are H, O, Zn, Si_GW, C and Cl_GW. Each energy is the difference of two self-consistent total energies, with and without the hole (ΔSCF). The hole is spherical and has no spin, and the rest of the core is frozen. The runs have no spin. The electron leaves the slab. Our own classical correction turns the thin slab, with a hole in every cell, into a thick solid with one hole. It treats the hole as a charge in a layered dielectric (after Komsa and Pasquarello, Phys. Rev. Lett. 110, 095505, 2013), whose permittivity is the slab's own answer to a field in r²SCAN. With a hole the bands' fillings are held, with few or no empty bands, so VASP's warnings of too few bands and of their order are expected. The energy is minimised until a step gains under 3 meV, or for at most 16 steps (twice, if those still gain over 30), in PBEsol from the ground state's orbitals, and then in each other functional from the last one's. That aims at the state which grows out of the ground state, though where the hole pulls an empty level down, electrons can drift into it. Charges are Bader's, from critic2, and count the hole's own. They're only a rough guide to a shift, since a hole makes its atom's basin swell, and the border between two atoms of one element moves easily. So a species' gain of Bader electrons overstates what the hole draws from the slab, most of all where its atom is bonded to the surface. A bond here is a distance within about 0.4 Å of the sum of two covalent radii. For H that is 0.3 Å, so a line's fragment may be named without an H that bridges to the surface.", "scale": "The calculation gives only differences, so each functional is made to match one measured line of each element, which no shift depends on: Si 2p3/2 at 107.1 eV in SiH4 gas (our estimate from the 107.3 eV that Ozaki et al., 2016 give for Si 2p, which we take for the doublet's centre); Cl 2p3/2 at 207.39 eV in HCl gas (as given by Beach, 1985); C 1s at 290.84 eV in CH4 gas (as given by Wang and Chong, 2025); Zn 2p3/2 at 1021.8 eV from the Fermi level in zinc (as given by the X-Ray Data Booklet), with HSE06 made to match r²SCAN on ZnMe2 gas instead; O 1s at 539.9 eV in H2O gas (as given by Ozaki et al., 2016). ", "known_errors": "Our lab check was on OH, water and small molecules on oxides, half of them on TiO₂. r²SCAN missed 14 measured shifts between two lines of one element in one sample by 0.30 eV on average, or 11% of their mean size (HSE06 by 0.31 eV and PBEsol by 0.29 eV), and by 1.1 at most, and had the right sign in 14 of the 14 of 0.2 eV or more. It missed 4 distances between lines of unlike elements by 0.34 eV on average, or 0.16% (HSE06 by 0.26 eV and PBEsol by 0.53 eV), and by 0.5 at most. That met our own marks. It had no case like this one, with such a species on this sort of substrate, so these values' errors may be larger. The scale of Zn is set in a metallic crystal, and carries over to other materials less well. On such scales r²SCAN's binding energies of gases were off from measurements by -0.1 to +0.1 eV for Sn, -1.2 to -0.3 eV for Ti, -1.1 to -0.3 eV for Cr, +0.3 to +0.4 eV for Fe and +0.2 to +0.9 eV for Co (at most 0.3%), and no other element was tested. A distance between such a line and another element's has that error too, and shifts between like compounds should be surer. On the molecules by which we chose the PAW files, r²SCAN's shifts differed on average from those of all-electron PySCF, whose whole core relaxes, by 0.18 eV for Si (7%; 6 molecules; 0.11 eV in the final-state part alone), 0.09 eV for Cl (3%; 7 molecules; 0.03 eV in the final-state part alone), 0.05 eV for C (1%; 10 molecules; 0.03 eV in the final-state part alone), 0.14 eV for Zn (6%; 3 molecules; 0.29 eV in the final-state part alone) and 0.03 eV for O (2%; 8 molecules; 0.05 eV in the final-state part alone). In tests on a few insulators and semiconductors, a line moved by 0.03 eV on average and 0.16 at most with the holes twice as far apart, at the same coverage (21 holes, in PBEsol); by 0.03 eV on average and 0.10 at most with a thicker slab (9 holes, in PBEsol); by 0.01 eV on average and 0.08 at most with a finer k-mesh (15 holes, in PBEsol); by 0.03 eV on average and 0.13 at most with a cutoff of 600 eV and exact projectors (9 holes, in r²SCAN). Between our thin slabs of one compound, the distance of the substrate's own lines from each other varies by up to about 0.4 eV (0.7 in SrTiO₃). No shift of a surface species from a free molecule was checked against measurements, and such a one also has the error of the face's vacuum level. The lines are for this coverage, and include the field of the species in the other cells. In three PBEsol tests outside metals, a quarter of the coverage moved a line by 0.14 to 0.37 eV, or 14 to 27% of the species' change to the vacuum level. A line also depends on its structure: bonds 0.02 Å shorter moved one molecule's Hf 4f by 0.22 eV.", "not_calculated": "The lines of 1 further sort of atom in or beside the species.", "substrate": {"about": "Its own lines are of a hole on one atom near the clean slab's middle, which is only 5 Å under its outermost atoms, moved by their initial-state shifts to the mean of that element's atoms there.", "doubt": "This polar slab has a field of its own, which tilted the inner levels by about 0.14 eV a bilayer in a PBEsol test of one ending. That lowers the top's lines against the substrate's own by roughly 0.2 eV, which isn't taken out, and can be most of a shift.", "binding_energy_eV": {"Zn 2p3/2": {"r²SCAN": 1024.07, "HSE06": 1024.06, "PBEsol": 1024.09}, "O 1s": {"r²SCAN": 533.28, "HSE06": 533.11, "PBEsol": 533.52}}, "standard_deviation_of_those_atoms'_levels_in_r²SCAN_eV": {"Zn": 0.13, "O": 0.07}, "electronic_permittivity_in_the_slab's_middle_in_r²SCAN": 4.5, "change_of_the_vacuum_level_from_the_clean_face's_in_r²SCAN_eV": 1.34}, "lines": [{"line": "Si 2p3/2", "atom": "Si1", "which_is": "Si in C3H9Si, bonded to 3 C, and to O of the surface", "atoms_like_it_with_itself": 1, "bond_lengths_ang": {"C": [1.87, 1.88, 1.88], "surface O": [1.62]}, "height_over_the_clean_face's_outermost_heavy_atom_ang": 2.0, "binding_energy_eV": {"r²SCAN": 103.54, "HSE06": 103.53, "PBEsol": 103.52}, "shifts": [{"from": "free SiMe3Cl's Si bonded to 3 C and Cl", "eV": {"r²SCAN": -3.38, "HSE06": -3.42, "PBEsol": -3.38}, "initial-state_part_in_r²SCAN_eV": -2.38, "final-state_part_in_r²SCAN_eV": -1.0}], "in_r²SCAN": {"bader_charge_without_and_with_the_hole_e": [2.92, 2.29], "species'_gain_of_bader_electrons_with_the_hole": 0.27, "correction_for_the_hole's_images_already_included_eV": 3.43}}, {"line": "Cl 2p3/2", "atom": "Cl2", "which_is": "Cl, bonded to Zn of the surface", "atoms_like_it_with_itself": 1, "bond_lengths_ang": {"surface Zn": [2.4]}, "height_over_the_clean_face's_outermost_heavy_atom_ang": 0.6, "binding_energy_eV": {"r²SCAN": 201.57, "HSE06": 201.52, "PBEsol": 201.63}, "shifts": [{"from": "free SiMe3Cl's Cl bonded to Si", "eV": {"r²SCAN": -3.75, "HSE06": -3.78, "PBEsol": -3.69}, "initial-state_part_in_r²SCAN_eV": -1.91, "final-state_part_in_r²SCAN_eV": -1.84}], "in_r²SCAN": {"bader_charge_without_and_with_the_hole_e": [-0.69, 0.01], "species'_gain_of_bader_electrons_with_the_hole": 0.26, "correction_for_the_hole's_images_already_included_eV": 3.08}}, {"line": "C 1s", "atom": "C3", "which_is": "C in C3H9Si, bonded to 3 H and Si", "atoms_like_it_with_itself": 3, "bond_lengths_ang": {"H": [1.09, 1.09, 1.1], "Si": [1.88]}, "height_over_the_clean_face's_outermost_heavy_atom_ang": 2.1, "binding_energy_eV": {"r²SCAN": 287.34, "HSE06": 287.36, "PBEsol": 287.36}, "shifts": [{"from": "free SiMe3Cl's C bonded to 3 H and Si", "eV": {"r²SCAN": -2.81, "HSE06": -2.81, "PBEsol": -2.83}, "initial-state_part_in_r²SCAN_eV": -1.64, "final-state_part_in_r²SCAN_eV": -1.17}], "in_r²SCAN": {"bader_charge_without_and_with_the_hole_e": [-0.68, -1.37], "species'_gain_of_bader_electrons_with_the_hole": 0.11, "range_of_the_like_atoms'_initial-state_shifts_from_this_one_eV": [-0.27, 0.02], "correction_for_the_hole's_images_already_included_eV": 3.43}}, {"line": "Zn 2p3/2", "atom": "Zn4", "which_is": "surface Zn bonded to 3 O, and to Cl of the species", "atoms_like_it_with_itself": 1, "bond_lengths_ang": {"O": [1.94, 1.95, 1.95], "species Cl": [2.4]}, "height_over_the_clean_face's_outermost_heavy_atom_ang": -1.3, "binding_energy_eV": {"r²SCAN": 1024.44, "HSE06": 1024.47, "PBEsol": 1024.41}, "shifts": [{"from": "the substrate's own line", "eV": {"r²SCAN": 0.37, "HSE06": 0.41, "PBEsol": 0.32}, "initial-state_part_in_r²SCAN_eV": 0.28, "final-state_part_in_r²SCAN_eV": 0.09}], "in_r²SCAN": {"bader_charge_without_and_with_the_hole_e": [1.25, 1.82], "correction_for_the_hole's_images_already_included_eV": 2.94}}, {"line": "O 1s", "atom": "O5", "which_is": "surface O bonded to Zn, and to Si of the species", "atoms_like_it_with_itself": 1, "bond_lengths_ang": {"Zn": [1.92], "species Si": [1.62]}, "hydrogen_bonds": ["accepted from O, 1.57 Å from the H"], "height_over_the_clean_face's_outermost_heavy_atom_ang": 0.7, "binding_energy_eV": {"r²SCAN": 533.33, "HSE06": 533.22, "PBEsol": 533.46}, "shifts": [{"from": "the substrate's own line", "eV": {"r²SCAN": 0.06, "HSE06": 0.1, "PBEsol": -0.06}, "initial-state_part_in_r²SCAN_eV": -0.83, "final-state_part_in_r²SCAN_eV": 0.89}], "in_r²SCAN": {"bader_charge_without_and_with_the_hole_e": [-1.5, -0.87], "correction_for_the_hole's_images_already_included_eV": 3.24}}, {"line": "O 1s", "atom": "O6", "which_is": "surface O bonded to 2 H and Zn", "atoms_like_it_with_itself": 1, "bond_lengths_ang": {"H": [0.99, 1.02], "Zn": [2.02]}, "hydrogen_bonds": ["donated to O, 1.75 Å from the H", "donated to O, 1.57 Å from the H"], "height_over_the_clean_face's_outermost_heavy_atom_ang": 0.6, "binding_energy_eV": {"r²SCAN": 535.55, "HSE06": 535.51, "PBEsol": 535.5}, "shifts": [{"from": "the substrate's own line", "eV": {"r²SCAN": 2.27, "HSE06": 2.39, "PBEsol": 1.98}, "initial-state_part_in_r²SCAN_eV": 0.58, "final-state_part_in_r²SCAN_eV": 1.69}], "in_r²SCAN": {"bader_charge_without_and_with_the_hole_e": [-1.35, -0.85], "correction_for_the_hole's_images_already_included_eV": 3.12}}, {"line": "Zn 2p3/2", "atom": "Zn7", "which_is": "surface Zn bonded to 4 O", "atoms_like_it_with_itself": 4, "bond_lengths_ang": {"O": [1.98, 2.02, 2.02, 2.13]}, "height_over_the_clean_face's_outermost_heavy_atom_ang": -1.2, "binding_energy_eV": {"r²SCAN": 1024.5, "HSE06": 1024.53, "PBEsol": 1024.42}, "shifts": [{"from": "the substrate's own line", "eV": {"r²SCAN": 0.43, "HSE06": 0.47, "PBEsol": 0.33}, "initial-state_part_in_r²SCAN_eV": 0.14, "final-state_part_in_r²SCAN_eV": 0.29}], "in_r²SCAN": {"bader_charge_without_and_with_the_hole_e": [1.31, 1.87], "range_of_the_like_atoms'_initial-state_shifts_from_this_one_eV": [-0.18, 0.24], "correction_for_the_hole's_images_already_included_eV": 2.94}}], "agreement_of_the_functionals": {"shifts_whose_sign_they_agree_on": 6, "shifts_whose_sign_they_disagree_on": 0, "other_shifts_within_0.1_eV_of_zero_in_one_or_more": 1, "their_mean_span": "0.14 eV, or 7% of the shifts' mean size"}, "clean_face's_top_atoms'_binding_energies_in_r²SCAN_eV": ["O bonded to H and 3 Zn, 0.0 Å deep: 534.63", "Zn bonded to 5 O, 1.1 Å deep: 1024.53", "Zn bonded to 4 O, 1.4 Å deep: 1024.38", "O bonded to 4 Zn, 1.7 Å deep: 533.29", "O bonded to 4 Zn, 2.1 Å deep: 533.06"], "structure": {"about": "In Å, with z along the outward normal. The atoms with lines are numbered, and the rest of the species and the slab's nearest atoms follow.", "cell_ang": [[11.174, 0.0, 0.0], [-5.587, 9.677, 0.0], [0.0, 0.0, 26.0]], "atoms": ["Si1 0.00 0.00 0.00", "Cl2 -3.92 -2.42 -1.40", "C3 1.75 0.66 0.13", "Zn4 -3.22 -1.21 -3.34", "O5 -0.73 0.61 -1.31", "O6 -2.78 2.17 -1.40", "Zn7 -5.96 -2.61 -3.19", "H 2.29 0.27 1.00", "H 2.33 0.39 -0.77", "H 1.75 1.75 0.20", "C 0.09 -1.87 -0.13", "H 0.50 -2.35 0.76", "H -0.92 -2.26 -0.30", "H 0.72 -2.18 -0.98", "C -0.97 0.46 1.53", "H -1.99 0.07 1.47", "H -0.51 0.07 2.44", "H -1.04 1.55 1.63", "H -2.40 3.07 -1.33", "H -2.00 1.54 -1.25", "Zn -0.37 0.41 -3.18", "O -2.23 0.37 -3.90", "O -5.07 -1.01 -3.94", "O -2.19 -2.70 -4.04", "O -5.00 -4.30 -3.77", "O -7.78 -2.89 -3.99", "Zn -3.22 1.98 -3.36", "O -7.06 -1.21 -2.03", "H -1.35 -4.26 -1.10", "H -7.24 2.00 -1.07", "H -7.07 -1.20 -1.07", "Zn -0.39 -2.98 -3.30", "O -7.12 2.05 -2.03", "O -1.69 4.59 -1.84", "Zn -3.08 -4.27 -3.23", "O -1.31 -4.38 -2.05", "O -10.59 -1.29 -3.70", "H -1.37 5.20 -1.17", "Zn -8.65 -1.26 -3.34", "O -2.22 3.49 -4.11", "Zn -6.20 0.48 -3.17", "Zn -8.70 2.09 -3.35"]}, "run_times": ["the ground state of a slab in VASP, in PBEsol and then r²SCAN and then HSE06, with its answer to a field (128 atoms): 1,548 s on 16 vCPUs (AMD EPYC).", "a core hole of a slab in VASP, in PBEsol and then r²SCAN and then HSE06, 7 runs (128 atoms): 1,210 to 1,886 s each on 16 vCPUs (AMD EPYC, Intel Xeon)."]}